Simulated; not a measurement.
{"step": "CH3C* + O* → CH2C* + OH*", "face": "W(110)", "about": "Part of a network of reactions for the thermal atomic layer deposition of W on itself. The slab was cut from the crystal at rev-vdW-DF2's lattice (a = 3.172 Å), and is 6.7 Å thick, with its lowest 50% of atoms held. In rev-vdW-DF2's tests of this slab with Cl, CO and an adatom, a finer k-mesh than the energies' moved an energy of adsorption by up to 0.04 eV (2.1%), a wider cell (where the site was the same) by 0.010 eV (0.5%), and more held layers by 0.02 eV (0.8%), where the percentages are of those energies' mean size.", "method": "Plane-wave PAW DFT in our DFT code. rev-vdW-DF2 made the structures and vibrations, from starts that learned potentials proposed, and r²SCAN+rVV10, optB88-vdW and RPBE are single points on those structures. optB88-vdW is close kin to rev-vdW-DF2, so their agreement shows little, and RPBE has no dispersion, so it binds large fragments too weakly. A star marks what is adsorbed. Each fragment is alone in its cell on a clean face, where a film that grows is crowded and rough. Energies are electronic, with no zero-point energy unless they say so. The slab is W64, with its lowest 32 atoms held, in a cell of 1.14 nm² by 22.5 Å, with a dipole correction. Its k-mesh is 3×3 for structures and 3×3 for energies, which are extrapolated from a Gaussian smearing of 0.2 eV. Each energy had a search for lower electronic states. rev-vdW-DF2's also tested for a magnet, and the other methods have spin only where it found one. Wavenumbers are with the slab held still, so by the reduced mass the stretch of a bond to one of its atoms is too low, by up to about half where that atom is much the lighter. Reactants and products are each at their lowest found, and apart, from runs that aren't among those timed here. Atoms count as bonded within 1.22 times the sum of their covalent radii plus 0.1 Å, and hollows of different stacking aren't told apart.", "search": "The learned potential PET-MAD began 18 scans and 40 guesses with the bonds half made, and refined the lowest, which it also tried at 24 other places. Another learned potential climbed from 32 copies of the lowest tops. DFT tried 2 of the lowest paths, and a lower one may exist. Moves between sites and conformers are taken to be faster than the step. One calculator jumped between all these structures, which is the likely cause of any warning on its trajectory's energy.", "known_errors": ["Against 15 barriers of small molecules on Ru, Rh, Ir and NiAl, derived from measurements (three are those of functionals that match molecular beams, one of them RPBE), the mean absolute error was 0.41 eV (46% of the mean size) in rev-vdW-DF2, 0.50 (55%) in r²SCAN+rVV10, 0.35 (39%) in optB88-vdW and 0.16 (18%) in RPBE. On average rev-vdW-DF2 put the 7 from the gas 0.56 eV (77%) too low, the 5 splittings on the surface 0.29 eV (31%) too low and the 3 recombinations 0.28 eV (22%) too high. In rev-vdW-DF2, 29 differences between them of over 0.2 eV (0.87 on average) were 58% off, and 86% had the right sign. So rev-vdW-DF2 missed our pass mark (0.2 eV and 25%, with differences under 50% off and 85% right in sign). RPBE met it. Trends between faces are barely tested. No measured case had a halogen, a precursor or a large ligand, or was on Mo or a silicide.", "A random 162 steps were searched again on PET-MAD alone, about three times as hard and from another seed. In rev-vdW-DF2 its top was over 0.1 eV lower (about 14% of a typical barrier) in 24, and that much higher in 11. Only 10 of the lower ones were converged saddles that lead to the products, and those were at most 0.5 eV lower.", "As a test of the program alone, VASP made r²SCAN+rVV10 single points on the same structures for 1099 steps of smaller fragments without spin. Its barriers differed from our DFT code's by a mean 0.004 eV (0.6% of their mean size), and by at most 0.03."], "outcome": "The top is a saddle that was converged on DFT's forces, with a negative curvature along its mode. DFT relaxations from its two sides gave the structures before and after it. Those could stop at 0.05 eV/Å, so either may be a shelf and no true minimum.", "top_above_the_reactants_eV": {"rev-vdW-DF2": 1.7, "r²SCAN+rVV10": 1.79, "optB88-vdW": 1.78, "RPBE": 1.84, "range": "0.14 eV, 8% of their mean size (0.09 eV without RPBE)"}, "reaction_energy_eV": {"rev-vdW-DF2": 1.21, "r²SCAN+rVV10": 1.21, "optB88-vdW": 1.29, "RPBE": 1.42, "range": "0.21 eV, 16% of their mean size (0.08 eV without RPBE)", "signs": "agree"}, "rates": {"about": "By transition-state theory, at kT/h over the highest in free energy of the top and the two sides, with no tunnelling, diffusion or count of equivalent paths. Where two fragments meet, a constant is per site, and is to be multiplied by both coverages. The adsorbate's atoms vibrate harmonically on a rigid slab, with imaginary modes and those under 50 cm⁻¹ raised to that, which understates the entropy of what is loosely bound.", "°C": [200, 300, 400], "forward": {"rev-vdW-DF2_zero_point_change_to_the_top_eV": -0.14, "rev-vdW-DF2_prefactor_over_the_top_at_300_°C_per_s": "1.3e+12", "log10_rate_constant_per_s": {"rev-vdW-DF2": [-4.5, -1.6, 0.5], "r²SCAN+rVV10": [-5.5, -2.4, -0.2], "optB88-vdW": [-5.3, -2.3, -0.1], "RPBE": [-6.0, -2.8, -0.6], "range": [1.5, 1.2, 1.1], "range_without_RPBE": [1.0, 0.8, 0.7]}}, "backward": {"rev-vdW-DF2_zero_point_change_to_the_top_eV": -0.1, "rev-vdW-DF2_prefactor_over_the_top_at_300_°C_per_s": "1.1e+13", "log10_rate_constant_per_s": {"rev-vdW-DF2": [8.9, 9.6, 10.1], "r²SCAN+rVV10": [7.9, 8.8, 9.4], "optB88-vdW": [8.9, 9.6, 10.2], "RPBE": [9.6, 10.3, 10.7], "range": [1.7, 1.5, 1.3], "range_without_RPBE": [1.0, 0.8, 0.8]}}}, "in_rev-vdW-DF2": {"apart": {"CH3C*": "C to 4 W", "O*": "O to 3 W", "CH2C*": "C to 3 W; C to 2 W", "OH*": "O to 3 W"}, "along_the_path": {"before": {"eV_against_the_top_on_the_structures_mesh": -1.54, "parting_C2–H4_Å": 1.1, "forming_H4–O6_Å": 2.98, "bonded": "C to 4 W; O to 3 W"}, "top": {"eV_against_the_top_on_the_structures_mesh": 0.0, "parting_C2–H4_Å": 1.56, "forming_H4–O6_Å": 1.22, "bonded": "C to 4 W; C to 1 W; H to 1 W; O to 2 W"}, "after": {"eV_against_the_top_on_the_structures_mesh": -0.36, "parting_C2–H4_Å": 2.39, "forming_H4–O6_Å": 0.98, "bonded": "C to 4 W; C to 1 W; O to 2 W"}}, "at_the_top": {"bonds_to_the_slab_Å": {"C1–W(s)": [2.01, 2.13, 2.58, 2.65], "C2–W(s)": [2.36], "H4–W(s)": [2.09], "O6–W(s)": [2.06, 2.07]}, "own_bonds_Å": {"C1–C2": 1.46, "C2–H3": 1.1, "C2–H5": 1.1, "H4–O6": 1.22}, "bader_charge_e": -1.83, "bader_charges_e": {"C1": -0.93, "C2": -0.25, "H3": 0.05, "H4": 0.38, "H5": 0.04, "O6": -1.11}, "work_function_eV": {"clean": 5.02, "with_it": 4.78}, "d_band_centre_of_the_bonded_atoms_when_clean_eV": 0.0, "largest_move_of_a_slab_atom_Å": 0.09, "wavenumbers_cm-1": "1338i 91 185 239 335 395 460 498 541 666 904 995 1123 1168 1388 1440 2922 3007", "structure_Å": "C1 0.00 0.00 1.37; C2 -0.64 -0.89 2.33; H3 -1.43 -0.42 2.94; H4 -1.74 -1.90 1.89; H5 0.03 -1.51 2.95; O6 -2.75 -2.43 1.46; W(s) -0.89 -1.41 0.04; W(s) -1.82 1.24 0.03; W(s) 1.83 -1.36 0.03; W(s) 0.91 1.23 0.07; W(s) -3.75 -1.34 0.03; W(s) -2.72 -3.97 0.07"}}, "run_times": ["a search for a fragment's poses with the learned potential PET-MAD (69 atoms): 272 s on 16 vCPUs (Intel Xeon).", "a search for a step's saddles with the learned potential PET-MAD (70 atoms): 1,070 s on 16 vCPUs (AMD EPYC).", "rev-vdW-DF2 search for a saddle and its ends in our DFT code, with the learned potential PET-MAD choosing the steps (70 atoms): 1,154 s on 16 vCPUs (AMD EPYC).", "rev-vdW-DF2 relaxation of a slab in our DFT code (64 atoms): 78 s on 16 vCPUs (Intel Xeon).", "rev-vdW-DF2 single point on a slab in our DFT code, with a search for lower electronic states, 3 runs (64 to 70 atoms): 35 to 376 s each on 16 vCPUs (AMD EPYC).", "r²SCAN+rVV10 single point on a slab in our DFT code, with a search for lower electronic states, 2 runs (64 to 70 atoms): 196 to 213 s each on 16 vCPUs (Intel Xeon).", "optB88-vdW single point on a slab in our DFT code, with a search for lower electronic states, 2 runs (64 to 70 atoms): 75 to 126 s each on 16 vCPUs (AMD EPYC, Intel Xeon).", "RPBE single point on a slab in our DFT code, with a search for lower electronic states, 2 runs (64 to 70 atoms): 36 to 43 s each on 16 vCPUs (AMD EPYC).", "searches for saddles and their ends with a learned potential, and not DFT (70 atoms): 14 s on one shared H100.", "rev-vdW-DF2 force constants of an adsorbate by finite differences in our DFT code (70 atoms): 882 s on 16 vCPUs (AMD EPYC)."]}